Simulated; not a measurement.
{"formula": "C18H28CoN6O12", "space_group": "P-1", "property": "magnetic ground state among collinear orders", "method": {"name": "r²SCAN+rVV10", "program": "dft", "known_error": "On insulators without a U in our tests, it told rightly whether a magnet has a net moment or is an antiferromagnet in 124 of 135, missed measured ordered moments by 0.4 μB on average, and gave an order to 9 of 22 that really have none. Its competing phases and elements may have used any of our builds. Put on one zero, their energies agreed within 0.13 meV per atom in nine of ten, but about one magnetic run in fifty ended in another state."}, "notes": ["The moments are spins alone, and a site's is that within a sphere whose radius is about 0.4 of its atom's shortest bond.", "A label such as O1 counts that element's sites, in the structure's order.", "Without a U, the gap in r²SCAN+rVV10 of a compound with moments on an open d shell can be several times too narrow."], "caution": "Some of these results are doubtful; see the notes after them.", "values": {"magnetic_order": "ferromagnetic", "kind_of_order_is_decided_in_this_method": false, "net_moment_μB_per_formula_unit": 3.0, "magnetisation_T": 0.061, "site_moments_μB": {"Co": 2.59, "O1": 0.03}}, "structure": {"cell": {"a": 7.007, "b": 9.211, "c": 10.524, "alpha": 66.52, "beta": 85.45, "gamma": 67.75}, "sites": [["N", "2i", 0.0935, 0.739, 0.0578], ["N", "2i", 0.1768, 0.4622, 0.1254], ["N", "2i", 0.3465, 0.8835, 0.4177], ["H", "2i", 0.0286, 0.9475, 0.4023], ["H", "2i", 0.1126, 0.2803, 0.7219], ["H", "2i", 0.1038, 0.5364, 0.3765], ["H", "2i", 0.1037, 0.4898, 0.6841], ["H", "2i", 0.1689, 0.7543, 0.5447], ["H", "2i", 0.18, 0.7638, 0.3707], ["H", "2i", 0.184, 0.3372, 0.1893], ["H", "2i", 0.2983, 0.0699, 0.0694], ["H", "2i", 0.3328, 0.1994, 0.5578], ["H", "2i", 0.3992, 0.8838, 0.0753], ["H", "2i", 0.3795, 0.6129, 0.7744], ["H", "2i", 0.4258, 0.3369, 0.5916], ["H", "2i", 0.4435, 0.3278, 0.4247], ["H", "2i", 0.4755, 0.0629, 0.3353], ["Co", "1a", 0, 0, 0], ["C", "2i", 0.0132, 0.4096, 0.7099], ["C", "2i", 0.0846, 0.5981, 0.1591], ["C", "2i", 0.17, 0.8338, 0.4355], ["C", "2i", 0.1946, 0.691, 0.9564], ["C", "2i", 0.2328, 0.8222, 0.8328], ["C", "2i", 0.2483, 0.5171, 0.9969], ["C", "2i", 0.3281, 0.0445, 0.3469], ["C", "2i", 0.3575, 0.4043, 0.9266], ["C", "2i", 0.452, 0.2532, 0.5363], ["O", "2i", 0.1661, 0.9712, 0.8286], ["O", "2i", 0.1606, 0.1672, 0.2968], ["O", "2i", 0.2752, 0.9642, 0.0965], ["O", "2i", 0.3335, 0.7772, 0.7399], ["O", "2i", 0.3909, 0.2494, 0.9818], ["O", "2i", 0.4178, 0.4738, 0.805]], "relaxed_in": "r²SCAN+rVV10", "starting_structure": "a measured one from the Crystallography Open Database"}, "ground_state": {"method": "r²SCAN+rVV10", "program": "dft", "energy_above_hull_meV_per_atom": 138}, "notes_on_the_results": {"notes": ["Its volume ends 5% smaller than in the measured structure from which it began. The calculation leaves out thermal and zero-point expansion.", "The magnetic order is undecided, since the lowest states are too close to rank with confidence. One of them has opposed spins and no net moment, and the values are for another. The spins lie 7.0 Å or more apart and hardly couple, so they would be paramagnetic at all but the lowest temperatures.", "This is the lowest state found from nine collinear starts. With the full k-points, and relaxed only where that promised a gain, the best other state, in which the share of Co–Co pairs that are opposed is all at 7.01 Å, none at 9.21 Å and all at 10.52 Å, lies within 0.1 meV per Co of it.", "Other spin states of Co were relaxed from the one that is given, of a net 3 μB per Co, with any net moment held. They kept its symmetry, so another distortion could lower them. The state of 1 μB lies 296 meV per Co higher."]}}